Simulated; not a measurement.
{"formula": "BaCaIr2N2", "space_group": "P-4m2", "property": "orbital make-up of the electronic states", "method": {"name": "r²SCAN, with Löwdin's projections of the states", "program": "our DFT code", "known_error": "In our tests on 61 crystals, our DFT code and VASP agreed within 0.05 eV on a centre and 1 point on a share nine times in ten, but another choice of orbitals often changes a share by 10 to 60% of itself, and typically moves a centre by 0.1 eV, or by 0.3 for an early metal's d and 0.7 for a metal's p."}, "notes": ["Our DFT code projects the states on free atoms' orbitals, made orthogonal by Löwdin's method, and our own script averages over energy, so counts and shares are approximate.", "A shell's centre is the mean energy of the middle 80% of its filled states, over all its element's atoms, and its marks are the means around their 10% and 90% points. Its count includes its share of the bonds, so a formally empty shell has one too.", "What a shell has below the lowest energy that is counted, as in the 2s bands of N, O and F, is left out, so its count can be short.", "Energies are from the Fermi level, and states are counted down to −12 eV, or −17 for Ba 5p. A shell may have gaps between its marks, so its centre is a mean and needn't be a level. Weight in a distant band can pull a mark far out, and the centre too.", "Densities of states are of both spins, and are converged to about 5%, except beside narrow peaks and in dips. Those at the Fermi level are averaged over about 0.1 eV, so beside a steep edge they take in its tail.", "The rest of the states lies in shells that aren't named, such as most elements' outer s, or in no orbital, as between the atoms. Most metals' empty p shells aren't projected on, so their neighbours' counts and shares take in part of that weight.", "The empty d shells of Ba and Ca are projected on for the shares, and not for the counts.", "The d shells of Ba and Ca are wide enough to take in part of the neighbours' states, so their weight at the Fermi level can be too high.", "These states are calculated without spin–orbit coupling, which would split Ba 5p and Ir 5d."], "values": {"filled_shells": {"Ba 5p": {"electrons_per_atom": 6.0, "centre_eV": -13.23, "lower_mark_eV": -13.9, "upper_mark_eV": -12.5}, "Ir 5d": {"electrons_per_atom": 7.7, "centre_eV": -2.51, "lower_mark_eV": -5.8, "upper_mark_eV": -0.9}, "N 2p": {"electrons_per_atom": 4.2, "centre_eV": -4.83, "lower_mark_eV": -7.3, "upper_mark_eV": -2.1}}, "states_at_the_fermi_level_per_eV_per_atom": 0.28, "mean_states_per_eV_per_atom_in_ranges_from_the_fermi_level": {"−1.5 to 0 eV": 0.58, "−0.3 to 0 eV": 0.28, "0 to 0.3 eV": 0.29, "0 to 1.5 eV": 0.26}, "shares_at_the_fermi_level_percent": {"Ir 5d": 50, "N 2p": 24, "Ba 5d": 11, "Ca 3d": 8, "the rest": 7}, "states_at_the_fermi_level_per_eV_per_atom_of_its_element": {"Ba 5d": 0.19, "Ca 3d": 0.13, "Ir 5d": 0.42, "N 2p": 0.2}}, "structure": {"cell": {"a": 3.75, "c": 7.903}, "sites": [["Ba", "1a", 0, 0, 0], ["Ca", "1d", 0, 0, 0.5], ["Ir", "2f", 0.5, 0.5, 0.2841], ["N", "2g", 0, 0.5, 0.2826]], "relaxed_in": "r²SCAN", "starting_structure": "a calculated one from the Open Quantum Materials Database"}, "ground_state": {"method": "r²SCAN", "program": "our DFT code", "energy_above_hull_meV_per_atom": 7, "magnetic_order": "none"}, "notes_on_the_results": {"notes": ["Within 1.5 eV of the Fermi level the density of states, per eV and atom and averaged over about 0.1 eV, is highest (1.19) at the lower end of that range. Within 1.5 eV of the Fermi level it is lowest (0.20) at +1.20 eV."]}, "run_times": {"this_property": ["Our DFT code, r²SCAN single point with density of states, 2 runs (6 atoms, 500 k-points, 2,916-point k-mesh for the density of states): 52 to 53 s each on 4 vCPUs (AMD EPYC).", "Of these, the runs added for the analysis of the shells (methods run: r²SCAN) used 3.5 vCPU-minutes.", "Of these, the runs added for the analysis of the Fermi level (methods run: r²SCAN) used 3.5 vCPU-minutes.", "A calculation may also rest on runs that weren't added for it."]}}